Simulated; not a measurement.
{"formula": "Ba3CrO6", "space_group": "Cmc2_1", "property": "elastic stiffness", "method": {"name": "r²SCAN, from the stresses under strains of about 1% with the atoms relaxed, at 0 K", "program": "dft", "known_error": "In our tests of r²SCAN on semiconductors and insulators without moments, the bulk modulus was typically 6% from the measured one (167 crystals), and the shear modulus 4%, mostly too high (57)."}, "notes": ["The constants are the independent ones, in Voigt's notation, with x along a and y in the plane of a and b.", "The first three moduli are a polycrystal's, as Hill's means of Reuss's and Voigt's bounds, and they give the sound speeds and the Debye temperature. The hydrostatic bulk modulus is a single crystal's, in the limit of zero pressure. The minimum conductivity is Cahill's estimate of what vibrations alone would carry in the same solid fully disordered, at high temperature, and isn't the crystal's.", "An elastically stable crystal can still have unstable vibrations."], "structure": {"cell": {"a": 10.083, "b": 12.743, "c": 6.285}, "sites": [["Ba", "4a", 0, 0.0964, 0], ["Ba", "8b", 0.206, 0.4017, 0.0157], ["Cr", "4a", 0, 0.3142, 0.5646], ["O", "4a", 0, 0.3038, 0.3037], ["O", "4a", 0, 0.4385, 0.6426], ["O", "8b", 0.1315, 0.2579, 0.6694], ["O", "8b", 0.1624, 0.0046, 0.2599]], "relaxed_in": "r²SCAN", "starting_structure": "a calculated one from the Alexandria database"}, "values": {"bulk_modulus_GPa": 36.9, "shear_modulus_GPa": 15.6, "young_modulus_GPa": 40.9, "poisson_ratio": 0.32, "elastically_stable": true, "elastic_constants_GPa": {"C11": 55.0, "C12": 24.7, "C13": 25.5, "C22": 49.9, "C23": 25.4, "C33": 83.5, "C44": 12.6, "C55": 15.8, "C66": 14.0}, "density_g_per_cm3": 4.61, "hydrostatic_bulk_modulus_GPa": 36.1, "bulk_modulus_bounds_GPa": [36.1, 37.7], "shear_modulus_bounds_GPa": [15.1, 16.0], "universal_anisotropy_index": 0.34, "bulk_over_shear_modulus": 2.37, "young_moduli_along_x_y_z_GPa": [40.4, 36.1, 66.7], "linear_compressibilities_along_x_y_z_per_TPa": [10.3, 12.4, 5.08], "longitudinal_sound_speed_km_per_s": 3.54, "transverse_sound_speed_km_per_s": 1.84, "mean_sound_speed_km_per_s": 2.06, "debye_temperature_K": 225, "minimum_lattice_thermal_conductivity_W_per_m_K": 0.54}, "ground_state": {"method": "r²SCAN", "program": "dft", "energy_above_hull_meV_per_atom": 18, "magnetic_order": "none"}, "notes_on_the_results": {"notes": ["The remaining notes are on the crystal's structure and ground state.", "At its size, the gap in r²SCAN is typically 20 to 40% too narrow, by our tests, and can be under half the real one."]}, "run_times": {"this_property": ["r²SCAN relaxation in a fixed cell for the elastic constants, 7 runs (20 atoms, 128 k-points): from 1.7 min (4 steps) to 7.0 min (6 steps) on 4 vCPUs, summing to 28 min."]}}